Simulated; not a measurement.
{"subject": "Zn₂SnO₄ with Si on 6.25% of the Sn sites (7.7×10²⁰ cm⁻³)", "series": ["Dopants on 6.25% of the Sn sites of Zn₂SnO₄ (7.7×10²⁰ cm⁻³)", "Si on Sn in Zn₂SnO₄"], "host": {"name": "Zn₂SnO₄", "space_group": "P4_122", "conventional_vectors_ang": {"a": [6.133, 0.0, 0.0], "b": [0.0, 6.133, 0.0], "c": [0.0, 0.0, 8.615]}, "about": "Its lattice was relaxed beforehand in our DFT code, with r²SCAN. It's an inverse spinel with its octahedral Zn and Sn ordered.", "conduction_edge_at": "Γ", "valence_edge_at": "0.56 of the way from Γ to Z"}, "cell": {"about": "One neutral dopant in a periodic cell with the undoped lattice, so the dopants form an ordered array, all of them substitutional, with no pairs, clusters or compensating defects. It doesn't show whether so much can be dissolved, or how much of it would be active in a real sample. In particular, one neutral dopant can't form a negative DX centre by taking another's electron.", "formula": "Zn32Sn15O64Si", "nearest_dopants_apart_ang": 12.2, "vectors_ang": [[6.133, 6.133, 8.615], [6.133, -6.133, -8.615], [-6.133, 6.133, -8.615]]}, "structure": {"method": "r²SCAN in VASP 6.6.1 (our patched build), on a k-mesh of 3×3×3, through Γ, with our own optimiser. PBEsol first relaxed 6 starts with no symmetry in a cell of 56 atoms: the dopant on its site, with its neighbours moved out or in, with a bond broken in either of two ways, and shaken. r²SCAN then relaxed the lowest few there, each with the symmetry that it nearly had, and the best once more with no symmetry and a bond stretched. The lowest, and up to three others that might be lower at this concentration, were then relaxed in this cell. A form with less symmetry is taken only if it's lower by about 0.03 eV. In r²SCAN, a dopant whose valence differs from the replaced atom's began with a moment, and unless one is given lost it, or was lower without it. A hybrid's own relaxation, which wasn't run, might trap a carrier that this leaves free.", "site": "Sn site, beside 6 O", "point_group": "2", "keeps_the_site's_symmetry": true, "dopant's_move_ang": 0.03, "bonds_ang": ["O 1.784", "O 1.784", "O 1.845", "O 1.845", "O 1.896", "O 1.896"], "the_replaced_atom's_bonds_ang": ["O 2.035", "O 2.035", "O 2.080", "O 2.080", "O 2.112", "O 2.112"], "atoms_near_the_dopant_ang": ["Si 0.000 0.000 0.000", "O 1.295 -1.227 -0.002", "O -1.295 -1.227 0.002", "O 0.070 0.109 1.840", "O -0.070 0.109 -1.840", "O 1.324 1.356 0.036", "O -1.324 1.356 -0.036", "Zn -3.002 -0.085 0.037", "Zn 3.002 -0.086 -0.037", "Zn 1.611 -1.455 2.087", "Zn -1.611 -1.455 -2.087", "Sn 1.577 1.581 2.092", "Sn -1.577 1.581 -2.092", "Zn -1.472 -2.929 1.050", "Zn 1.472 -2.929 -1.050", "Zn -1.487 0.092 3.162", "Zn 1.487 0.092 -3.162", "Zn -1.497 3.069 1.060", "Zn 1.497 3.069 -1.060", "O 2.964 0.090 2.065", "O -2.964 0.090 -2.065", "O 0.150 -3.033 2.235", "O -0.150 -3.033 -2.235", "O -3.145 0.104 2.105", "O 3.145 0.104 -2.105", "O 0.131 3.099 2.228", "O -0.131 3.099 -2.228"]}, "lattice_strain": {"method": "r²SCAN in VASP 6.6.1 (our patched build): the doped cell's stress, less the undoped cell's and corrected for the plane waves' cutoff and the forces left on its atoms, over the host's stiffness. This is the strain that would free the cell, to first order, averaged over the dopant's orientations. It includes the free carriers' own effect. The bands below are at the undoped lattice, and the gap's further change is the undoped host's under this strain, in r²SCAN.", "known_error": "Against measured lattices, for 17 dopants in Si, Ge, diamond, GaAs, GaSb and two oxides, the median error in the strain over the dopants' density was 0.25 Å³, or 9%, with every sign right, which passed our check. In those oxides, Nb's in SrTiO₃ was 1% too large, and Sn's in In₂O₃ 37% too small. It has no layered host.", "mean_linear_strain_percent": -0.349, "by_axis_percent": {"across c": -0.334, "along c": -0.38}, "linear_strain_over_the_dopants'_density_ang3": -4.52, "gap's_further_change_eV": 0.044}, "bands": {"method": "Each method is a self-consistent run in VASP 6.6.1 (our patched build) on the structure above, with a Gaussian smearing of 0.08 eV and no spin–orbit coupling. Our own script unfolds its orbitals by projecting them on the host's Bloch states. A doped cell's band edge is where most of the weight of the host's edge state has gone, so the dopant's own states may lie in the gap beyond it. Where the dopant splits degenerate states, an edge or valley is the mean of those that fold onto one k-point of the cell. Changes are from the same cell with no dopant, and an edge's own shift is against the mean potential at the cores of the host's atoms beyond the dopant's neighbours. A share on an atom is that of the weight within all the atoms' spheres. Carriers count as free where over half of their orbital (or 35%, if that gives a whole number of them) lies on the host's few states nearest the edge, or nearly all on its nearest dozen, and the edge itself holds some. Two filled orbitals that share one such state evenly count as one. The plane waves reach 430 eV, with the PAW files O_GW, Si_GW, Sn_d and Zn_GW. The array folds host states near the conduction edge onto each other, and the dopant's self-consistent potential mixes them. The scattering potential is the root-mean-square matrix element between those that first become nearly level, about 1.11 eV from the edge and 0.63 Å⁻¹ apart, times the cell's volume. Where a second band is nearly level at the same wavevector, the mean includes the element with it too, which may be zero by symmetry. In the Born approximation the rate of scattering between them goes as its square. It isn't a mobility, and says nothing of scattering between other states. It's left out where the dopant mixes them strongly with further levels.", "known_error": "It missed our check on the differences between one host's dopants. In our tests on F in ZnO and Al in Si, a cutoff of 620 eV with finer grids moved the meta-GGAs' change of gap, Fermi level and mass by at most 1%. For Al in 54 atoms of Si, a finer k-mesh moved HSE06's by 3%, 1% and under 1%. The array's shape matters. For 147 dopants in two shapes of cell, scaled to one concentration, r²SCAN's change of gap differed by a median of 0.012 eV (28% of it), and for one in ten by over 0.04 eV, or more than its own size.", "r²SCAN, a meta-GGA": {"k_mesh": "3×3×3, through Γ", "spin": "It was run without spin.", "outcome": "It gives no free carriers.", "undoped_gap_eV": 2.006, "gap_change_eV": -0.002, "conduction_edge": {"shift_eV": 0.012, "weight_kept_percent": 100, "on_the_dopant_percent": 0.6}, "valence_edge": {"shift_eV": 0.014, "weight_kept_percent": 98, "on_the_dopant_percent": 0.0, "split_between": [{"shift_eV": -0.004, "weight_percent": 77}, {"shift_eV": 0.09, "weight_percent": 20}]}, "gap_between_the_cell's_filled_and_empty_bands_at_the_k_points_run_eV": 1.928, "conduction_band_at_the_level_that_one_electron_for_each_dopant_would_reach": {"slope_over_the_undoped_band's": 0.99, "with_only_the_seven_nearest_put_down_to_the_array": 0.99, "with_the_array's_own_slowing": 0.99, "weight_kept_percent": 99, "on_the_dopant_percent": 0.4, "on_the_replaced_atom_when_undoped_percent": 1.3}, "scattering_potential_for_electrons_eV_ang3": 38.0, "notes": ["The cell's own gap is narrower than that between these edges, since other states lie between them."]}, "TASK, a meta-GGA made for band gaps": {"k_mesh": "3×3×3, through Γ", "spin": "It was run without spin.", "outcome": "It gives no free carriers.", "undoped_gap_eV": 2.894, "gap_change_eV": 0.007, "conduction_edge": {"shift_eV": 0.022, "weight_kept_percent": 100, "on_the_dopant_percent": 0.5}, "valence_edge": {"shift_eV": 0.015, "weight_kept_percent": 98, "on_the_dopant_percent": 0.0, "split_between": [{"shift_eV": -0.006, "weight_percent": 75}, {"shift_eV": 0.09, "weight_percent": 22}]}, "gap_between_the_cell's_filled_and_empty_bands_at_the_k_points_run_eV": 2.826, "conduction_band_at_the_level_that_one_electron_for_each_dopant_would_reach": {"slope_over_the_undoped_band's": 0.99, "with_only_the_seven_nearest_put_down_to_the_array": 0.99, "with_the_array's_own_slowing": 0.99, "weight_kept_percent": 98, "on_the_dopant_percent": 0.3, "on_the_replaced_atom_when_undoped_percent": 1.5}, "scattering_potential_for_electrons_eV_ang3": 48.0, "notes": ["The cell's own gap is narrower than that between these edges, since other states lie between them."]}, "LAK, a meta-GGA made for gaps and bonding": {"k_mesh": "3×3×3, through Γ", "spin": "It was run without spin.", "outcome": "It gives no free carriers.", "undoped_gap_eV": 2.267, "gap_change_eV": -0.009, "conduction_edge": {"shift_eV": 0.006, "weight_kept_percent": 100, "on_the_dopant_percent": 0.7}, "valence_edge": {"shift_eV": 0.016, "weight_kept_percent": 98, "on_the_dopant_percent": 0.0, "split_between": [{"shift_eV": -0.003, "weight_percent": 77}, {"shift_eV": 0.093, "weight_percent": 20}]}, "gap_between_the_cell's_filled_and_empty_bands_at_the_k_points_run_eV": 2.179, "conduction_band_at_the_level_that_one_electron_for_each_dopant_would_reach": {"slope_over_the_undoped_band's": 0.99, "with_only_the_seven_nearest_put_down_to_the_array": 0.99, "with_the_array's_own_slowing": 0.99, "weight_kept_percent": 99, "on_the_dopant_percent": 0.4, "on_the_replaced_atom_when_undoped_percent": 1.4}, "scattering_potential_for_electrons_eV_ang3": 38.0, "notes": ["The cell's own gap is narrower than that between these edges, since other states lie between them."]}, "no_result": {"HSE06": "It wasn't run in this cell."}, "agreement": "The methods agree on the number of free carriers. At the undoped lattice the gap changes by no more than 0.01 eV in r²SCAN, TASK and LAK."}, "run_times": ["PBEsol relaxation of a doped cell in VASP, 6 runs (56 atoms): 374 to 592 s each on 8 vCPUs (AMD EPYC, Intel Xeon).", "r²SCAN relaxation of a doped cell in VASP, 3 runs (56 to 112 atoms): 924 to 6,083 s each on 32 vCPUs (AMD EPYC, Intel Xeon).", "r²SCAN bands of the doped cell in VASP (112 atoms): 2,311 s on 32 vCPUs (AMD EPYC).", "r²SCAN bands of the undoped cell in VASP (112 atoms): 1,622 s on 32 vCPUs (AMD EPYC).", "TASK bands of the doped cell in VASP (112 atoms): 2,331 s on 32 vCPUs (AMD EPYC).", "TASK bands of the undoped cell in VASP (112 atoms): 1,733 s on 32 vCPUs (Intel Xeon).", "LAK bands of the doped cell in VASP (112 atoms): 2,163 s on 32 vCPUs (AMD EPYC).", "LAK bands of the undoped cell in VASP (112 atoms): 1,839 s on 32 vCPUs (AMD EPYC).", "r²SCAN stress of the doped cell in VASP (112 atoms): 4,646 s on 32 vCPUs (Intel Xeon).", "r²SCAN stress of the undoped cell in VASP (112 atoms): 1,840 s on 32 vCPUs (Intel Xeon)."]}